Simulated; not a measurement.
{"formula": "Sr2YbNbO6", "space_group": "P2_1/c", "property": "relaxed structure and ground state", "method": {"name": "B3LYP", "program": "dft", "in_general": "The crystal is relaxed with density functional theory in a plane-wave PAW code, using B3LYP, a hybrid functional that was fitted to molecules, with a fifth of exact exchange, with spin. DFT starts from a learned potential's guess (PET-MAD or PET-OMat) where that lies near the starting structure, and from the starting structure too where the guess goes far. A few collinear magnetic orders are tried wherever a moment survives, and the relaxation keeps the starting symmetry unless such an order lowers it. All this is at 0 K, for perfectly ordered crystals, without zero-point energy, spin–orbit coupling, a Hubbard U or long-range dispersion forces. Here r²SCAN relaxes each crystal first and searches its magnetic orders. B3LYP then relaxes it again on a coarser k-mesh, and its energy is corrected to the usual mesh by the change that r²SCAN shows between the two. In HSE06, where we tested it, that leaves an error of about 2 meV per atom in an insulator, and up to 20 in a metal. Where both functionals give a crystal no moments and a gap of over 0.15 eV, and r²SCAN shows that the coarser mesh displaces its structure, that is corrected in the same way."}, "notes": ["Yb's 4f electrons are in the valence. Functionals often place such levels poorly, and we haven't tested B3LYP on them."], "structure": {"cell": {"a": 5.822, "b": 5.885, "c": 10.087, "beta": 125.06}, "sites": [["Sr", "4e", 0.2572, 0.034, 0.7498], ["Yb", "2a", 0, 0, 0], ["Nb", "2d", 0.5, 0, 0.5], ["O", "4e", 0.187, 0.0229, 0.2642], ["O", "4e", 0.2665, 0.7006, 0.0388], ["O", "4e", 0.3452, 0.2268, 0.0432]], "relaxed_in": "B3LYP", "starting_structure": "a measured one from the Crystallography Open Database", "before_relaxation": {"space_group": "P2_1/c", "cell": {"a": 5.791, "b": 5.822, "c": 10.031, "beta": 125.13}, "sites": [["Sr", "4e", 0.2549, 0.0271, 0.7489], ["Yb", "2a", 0, 0, 0], ["Nb", "2d", 0.5, 0, 0.5], ["O", "4e", 0.192, 0.015, 0.262], ["O", "4e", 0.265, 0.699, 0.035], ["O", "4e", 0.338, 0.227, 0.037]]}}, "values": {"volume_Å3_per_atom": 14.14, "density_g_per_cm3": 6.31, "formation_energy_eV_per_atom": -3.297, "band_gap_eV": 4.59, "least_direct_gap_eV": 4.59, "magnetic_order": "antiferromagnetic", "net_spin_moment_μB_per_formula_unit": 0.0, "largest_atomic_spin_moment_μB": 0.98}, "measured": ["Measured at 295 K: a = 5.791 Å, b = 5.822 Å, c = 10.031 Å and β = 125.13° (Yang et al., Acta Crystallographica B, 1999; COD 2003132). The relaxed volume is 2.3% larger. In the measured cell, the relaxed fractional coordinates put every atom within 0.07 Å of its measured place."], "notes_on_the_results": {"notes": ["Relaxed Sr₂YbNbO₆: space group P2_1/c, 20 atoms in the primitive cell, 14.14 Å³ per atom, 6.31 g/cm³", "Neighbours: Sr has 10 O (8 at 2.53 to 2.93 and 2 at 3.32 to 3.34 Å) [2 more O at 3.49 to 3.52 Å]. Yb has 6 O (4 at 2.23 and 2 at 2.24 Å) [YbO₆ octahedron]. Nb has 6 O (4 at 2.00 and 2 at 2.01 Å) [NbO₆ octahedron]. O1 has 1 Nb at 2.00 Å, 1 Yb at 2.23 Å and 4 Sr (2 at 2.53 to 2.66 and 2 at 3.32 to 3.34 Å). O2 has 1 Nb at 2.00 Å, 1 Yb at 2.23 Å and 3 Sr (1 at 2.56, 1 at 2.81 and 1 at 2.92 Å). O3 has 1 Nb at 2.01 Å, 1 Yb at 2.24 Å and 3 Sr (1 at 2.55, 1 at 2.80 and 1 at 2.93 Å). The shortest Sr–Yb distance is 3.43 Å and Sr–Nb 3.43 Å.", "Formation energy: −3.297 eV per atom, from fcc Sr (space group Fm-3m), fcc Yb (space group Fm-3m), bcc Nb (space group Im-3m) and O₂ molecules.", "Magnetism: antiferromagnetic, with no net moment. Spins are opposed in all of the Yb–Yb pairs at 5.82 Å and in half at 5.85 Å. The spins form alternating (1 0 −2) layers, 4.8 Å apart. The moments within atomic spheres, whose radii are about 0.4 of each atom's shortest bond and so grow with it, are Yb ±0.98 μB. r²SCAN searched the magnetic orders from nine collinear starts, and its best with opposed spins was then relaxed in B3LYP, as were parallel spins. In B3LYP it lies 0.1 meV per Yb below them, which is too little to rank them. In r²SCAN itself, the best order with opposed spins lies 7.1 meV per Yb below parallel spins.", "r²SCAN had relaxed the crystal to 13.83 Å³ per atom.", "Band gap (B3LYP): 4.59 eV, direct. That is in the zone of the magnetic cell, which is twice as large as the crystal's primitive cell and folds its bands. On this structure r²SCAN's gap is 1.01 eV, and its least direct gap is 1.02 eV."]}, "run_times": {"this_calculation": ["r²SCAN single point, 3 runs (20 atoms): from 37 s (48 k-points, light settings) to 4.5 min (36 k-points, spin-polarised) on 4 vCPUs (Intel Xeon), summing to 6.6 min.", "r²SCAN single point, 16 runs (spin-polarised): from 15 s (20 atoms, 48 k-points, light settings) to 3.6 min (20 atoms, 160 k-points) on 16 vCPUs, summing to 25 min.", "r²SCAN relaxation, 2 runs (spin-polarised): 4.6 min (20 atoms, 72 k-points, 7 steps) and 5.1 min (40 atoms, 16 k-points, 6 steps) on 16 vCPUs.", "B3LYP single point (40 atoms, 12 k-points, spin-polarised): 44 min on 32 vCPUs (Intel Xeon).", "B3LYP single point (20 atoms, 24 k-points, spin-polarised): 5.8 min on 16 vCPUs (AMD EPYC).", "B3LYP relaxation (40 atoms, 12 k-points, spin-polarised, 5 steps): 49 min on 32 vCPUs (Intel Xeon).", "B3LYP relaxation (20 atoms, 24 k-points, spin-polarised, 6 steps): 35 min on 16 vCPUs (AMD EPYC).", "r²SCAN single point with band energies, 2 runs (40 atoms, 80 k-points, spin-polarised): 9.0 min (bands at 50 k-points) and 10 min (bands at 56 k-points) on 16 vCPUs (Intel Xeon).", "B3LYP single point with band energies (40 atoms, 12 k-points, bands at 3 k-points, spin-polarised): 14 min on 32 vCPUs (Intel Xeon).", "Together these used 82 vCPU-hours."]}}